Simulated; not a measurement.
{"material": "amorphous Ti₀.₉Hf₀.₁O₁.₂₂N₀.₅₂ on GaN", "family": "amorphous insulators on GaN and silicon carbide", "design": {"channel": "GaN", "host": "Ti", "guest": "Hf", "share": 0.1, "nitrogen": 0.3}, "what": "one periodic stack of amorphous Ti₀.₉Hf₀.₁O₁.₂₂N₀.₅₂ and GaN(0001), with two interfaces", "formula": "Ga120Hf4Ti37H18N144O55", "method": "Quenched from the melt with the learned potential PET-MAD, and partly relaxed in r²SCAN with the channel's inner planes held. The barriers use this stack's line-up, HSE06 edges for the channel, and dielectric-dependent PBE0 edges for the vibrating glass. The channel is two mirrored halves, whose backs are capped with hydrogen and face each other across a gap.", "check_against_measurements": {"summary": "Barriers for holes were compared with 18 photoemission values from three groups, mostly of simple oxides on GaN. A change of insulator within one group's values was 0.63 eV off, against 1.03 eV for predicting no change, but among the metal oxides alone it was hardly better than predicting no change. Barriers for electrons failed the same check (1.6 eV off, no better than no change), and oxynitrides, the interface's own dipole and the other properties are unchecked.", "properties": {"barrier for holes": {"bar": "missed, with an error in a change of 0.63 eV, where 0.5 was allowed and predicting no change gives 1.03", "least_change_taken_as_resolved": "0.65 eV"}}, "failed": {"barrier for electrons": "an error in a change of 1.63 eV, against a bar of 0.50 and 1.60 for predicting no change"}}, "known_limit": "Against 12 measured cases on GaN and SiC, ten of this method's conduction edges were within about 0.8 eV, as often high as low. MgO's was about 3 eV too low, and that of an oxide of Al and Ti 1.5 eV too high. So a change in the barrier for electrons between insulators was no better than predicting none.", "caveats": ["By our own rule, a cell is partly crystallised if its cations' strongest Bragg peak is over half a perfect crystal's. Glassy ones have 0.15 to 0.4 of it, and some lie between.", "The hybrid's gaps of these glasses can miss those of real films by about 2 eV either way. Silica's is 9.9 eV against a measured 8.9 (Afanas'ev and Stesmans, 2000), and MgO's barriers on GaN are 2.3 eV for holes and 0.1 for electrons, against a measured 1.2 and 2.8 (Supardan and colleagues, 2019)."], "against_photoemission": "This very pair wasn't compared. In the check's TiO₂ on GaN, the insulator's conduction edge over the channel's valence edge is 0.53 eV above one group's measured value, and the barrier for holes is 0.34 eV above one group's measured value. Nitrogen moves the valence edge, and this design may miss by another amount.", "quench_ps": 13.8, "partly_crystallised": false, "strongest_bragg_peak_of_the_cations": 0.221, "barriers_ev": {"electrons": 0.052, "holes": 0.01}, "r2scan_gap_at_one_k_point_ev": 1.96, "largest_force_left_ev_angstrom": 0.104, "structure_from_learned_potential": {"lattice_angstrom": [[9.567, 5.524, 0.0], [-9.567, 5.524, 0.0], [0.0, 0.0, 43.881]], "sites_fractional": [["Ga", 0.9963, 0.4995, 0.641], ["Ga", 0.1636, 0.8353, 0.6372], ["Ga", 0.9899, 0.9991, 0.6381], ["Ga", 0.1641, 0.3336, 0.642], ["Ga", 0.329, 0.6645, 0.637], ["Ga", 0.3326, 0.1702, 0.6397], ["Ga", 0.4983, 0.4995, 0.6384], ["Ga", 0.6596, 0.8287, 0.6395], ["Ga", 0.4999, 0.9984, 0.6393], ["Ga", 0.658, 0.3274, 0.6409], ["Ga", 0.8298, 0.667, 0.6369], ["Ga", 0.8297, 0.1673, 0.6409], ["N", 0.1604, 0.6655, 0.6248], ["N", 0.3337, 0.0021, 0.6256], ["N", 0.1624, 0.1668, 0.6257], ["N", 0.329, 0.4964, 0.6251], ["N", 0.4963, 0.832, 0.6238], ["N", 0.4973, 0.3315, 0.6241], ["N", 0.6634, 0.6664, 0.6233], ["N", 0.8243, 0.9986, 0.6249], ["N", 0.6642, 0.1662, 0.6249], ["N", 0.8274, 0.4946, 0.6261], ["N", 0.9971, 0.8362, 0.6233], ["N", 0.9987, 0.3347, 0.6264], ["Ga", 0.1653, 0.666, 0.58], ["Ga", 0.3342, 0.0009, 0.5804], ["Ga", 0.1665, 0.1673, 0.5808], ["Ga", 0.3326, 0.4986, 0.5803], ["Ga", 0.5003, 0.8337, 0.5798], ["Ga", 0.5002, 0.333, 0.5801], ["Ga", 0.666, 0.6669, 0.5796], ["Ga", 0.8316, 0.9998, 0.5803], ["Ga", 0.6667, 0.1669, 0.5806], ["Ga", 0.8323, 0.4983, 0.5807], ["Ga", 0.9996, 0.8341, 0.5794], ["Ga", 0.0001, 0.3335, 0.5812], ["N", 0.0, 0.5, 0.5656], ["N", 0.1667, 0.8333, 0.5656], ["N", 0.0, 0.0, 0.5656], ["N", 0.1667, 0.3333, 0.5656], ["N", 0.3333, 0.6667, 0.5656], ["N", 0.3333, 0.1667, 0.5656], ["N", 0.5, 0.5, 0.5656], ["N", 0.6667, 0.8333, 0.5656], ["N", 0.5, 0.0, 0.5656], ["N", 0.6667, 0.3333, 0.5656], ["N", 0.8333, 0.6667, 0.5656], ["N", 0.8333, 0.1667, 0.5656], ["Ga", 0.0, 0.5, 0.521], ["Ga", 0.1667, 0.8333, 0.521], ["Ga", 0.0, 0.0, 0.521], ["Ga", 0.1667, 0.3333, 0.521], ["Ga", 0.3333, 0.6667, 0.521], ["Ga", 0.3333, 0.1667, 0.521], ["Ga", 0.5, 0.5, 0.521], ["Ga", 0.6667, 0.8333, 0.521], ["Ga", 0.5, 0.0, 0.521], ["Ga", 0.6667, 0.3333, 0.521], ["Ga", 0.8333, 0.6667, 0.521], ["Ga", 0.8333, 0.1667, 0.521], ["N", 0.1667, 0.6667, 0.5064], ["N", 0.3333, 1.0, 0.5064], ["N", 0.1667, 0.1667, 0.5064], ["N", 0.3333, 0.5, 0.5064], ["N", 0.5, 0.8333, 0.5064], ["N", 0.5, 0.3333, 0.5064], ["N", 0.6667, 0.6667, 0.5064], ["N", 0.8333, 1.0, 0.5064], ["N", 0.6667, 0.1667, 0.5064], ["N", 0.8333, 0.5, 0.5064], ["N", 0.0, 0.8333, 0.5064], ["N", 1.0, 0.3333, 0.5064], ["Ga", 0.1667, 0.6667, 0.4618], ["Ga", 0.3333, 1.0, 0.4618], ["Ga", 0.1667, 0.1667, 0.4618], ["Ga", 0.3333, 0.5, 0.4618], ["Ga", 0.5, 0.8333, 0.4618], ["Ga", 0.5, 0.3333, 0.4618], ["Ga", 0.6667, 0.6667, 0.4618], ["Ga", 0.8333, 1.0, 0.4618], ["Ga", 0.6667, 0.1667, 0.4618], ["Ga", 0.8333, 0.5, 0.4618], ["Ga", 0.0, 0.8333, 0.4618], ["Ga", 1.0, 0.3333, 0.4618], ["N", 0.0, 0.5, 0.4473], ["N", 0.1667, 0.8333, 0.4473], ["N", 0.0, 0.0, 0.4473], ["N", 0.1667, 0.3333, 0.4473], ["N", 0.3333, 0.6667, 0.4473], ["N", 0.3333, 0.1667, 0.4473], ["N", 0.5, 0.5, 0.4473], ["N", 0.6667, 0.8333, 0.4473], ["N", 0.5, 0.0, 0.4473], ["N", 0.6667, 0.3333, 0.4473], ["N", 0.8333, 0.6667, 0.4473], ["N", 0.8333, 0.1667, 0.4473], ["Ga", 0.0, 0.5, 0.4027], ["Ga", 0.1667, 0.8333, 0.4027], ["Ga", 0.0, 0.0, 0.4027], ["Ga", 0.1667, 0.3333, 0.4027], ["Ga", 0.3333, 0.6667, 0.4027], ["Ga", 0.3333, 0.1667, 0.4027], ["Ga", 0.5, 0.5, 0.4027], ["Ga", 0.6667, 0.8333, 0.4027], ["Ga", 0.5, 0.0, 0.4027], ["Ga", 0.6667, 0.3333, 0.4027], ["Ga", 0.8333, 0.6667, 0.4027], ["Ga", 0.8333, 0.1667, 0.4027], ["N", 0.1667, 0.6667, 0.3881], ["N", 0.3333, 1.0, 0.3881], ["N", 0.1667, 0.1667, 0.3881], ["N", 0.3333, 0.5, 0.3881], ["N", 0.5, 0.8333, 0.3881], ["N", 0.5, 0.3333, 0.3881], ["N", 0.6667, 0.6667, 0.3881], ["N", 0.8333, 1.0, 0.3881], ["N", 0.6667, 0.1667, 0.3881], ["N", 0.8333, 0.5, 0.3881], ["N", 0.0, 0.8333, 0.3881], ["N", 1.0, 0.3333, 0.3881], ["H", 0.3333, 1.0, 0.3648], ["H", 0.1667, 0.1667, 0.3648], ["H", 0.3333, 0.5, 0.3648], ["H", 0.5, 0.8333, 0.3648], ["H", 0.6667, 0.6667, 0.3648], ["H", 0.6667, 0.1667, 0.3648], ["H", 0.8333, 0.5, 0.3648], ["H", 0.0, 0.8333, 0.3648], ["H", 1.0, 0.3333, 0.3648], ["Ga", 0.0065, 0.5061, 0.9974], ["Ga", 0.1695, 0.8405, 0.9999], ["Ga", 0.0044, 0.0059, 0.0031], ["Ga", 0.1713, 0.3368, 0.9971], ["Ga", 0.3365, 0.6698, 0.9978], ["Ga", 0.3409, 0.174, 0.0012], ["Ga", 0.5068, 0.502, 0.9994], ["Ga", 0.6677, 0.8379, 0.0005], ["Ga", 0.4984, 0.0001, 0.0005], ["Ga", 0.6735, 0.3377, 0.0019], ["Ga", 0.8386, 0.6753, 0.9996], ["Ga", 0.8376, 0.1703, 0.0008], ["N", 0.1701, 0.6726, 0.0132], ["N", 0.3355, 0.0047, 0.0151], ["N", 0.1739, 0.174, 0.0145], ["N", 0.338, 0.5021, 0.0129], ["N", 0.4993, 0.8347, 0.0153], ["N", 0.5069, 0.3374, 0.0159], ["N", 0.6701, 0.6714, 0.0139], ["N", 0.835, 0.0035, 0.0152], ["N", 0.6683, 0.1662, 0.0142], ["N", 0.8404, 0.5082, 0.0137], ["N", 0.004, 0.8386, 0.0158], ["N", 0.0051, 0.3385, 0.0141], ["Ga", 0.1672, 0.6672, 0.0582], ["Ga", 0.3334, 0.0003, 0.0594], ["Ga", 0.1683, 0.1688, 0.0592], ["Ga", 0.3337, 0.5002, 0.058], ["Ga", 0.4992, 0.8329, 0.0592], ["Ga", 0.5008, 0.334, 0.0598], ["Ga", 0.6671, 0.6671, 0.0588], ["Ga", 0.8329, 0.0003, 0.0596], ["Ga", 0.6667, 0.166, 0.0592], ["Ga", 0.8354, 0.5018, 0.0587], ["Ga", 0.0007, 0.8335, 0.0597], ["Ga", 0.0015, 0.3346, 0.0586], ["N", 0.0, 0.5, 0.0738], ["N", 0.1667, 0.8333, 0.0738], ["N", 0.0, 0.0, 0.0738], ["N", 0.1667, 0.3333, 0.0738], ["N", 0.3333, 0.6667, 0.0738], ["N", 0.3333, 0.1667, 0.0738], ["N", 0.5, 0.5, 0.0738], ["N", 0.6667, 0.8333, 0.0738], ["N", 0.5, 0.0, 0.0738], ["N", 0.6667, 0.3333, 0.0738], ["N", 0.8333, 0.6667, 0.0738], ["N", 0.8333, 0.1667, 0.0738], ["Ga", 0.0, 0.5, 0.1184], ["Ga", 0.1667, 0.8333, 0.1184], ["Ga", 0.0, 0.0, 0.1184], ["Ga", 0.1667, 0.3333, 0.1184], ["Ga", 0.3333, 0.6667, 0.1184], ["Ga", 0.3333, 0.1667, 0.1184], ["Ga", 0.5, 0.5, 0.1184], ["Ga", 0.6667, 0.8333, 0.1184], ["Ga", 0.5, 0.0, 0.1184], ["Ga", 0.6667, 0.3333, 0.1184], ["Ga", 0.8333, 0.6667, 0.1184], ["Ga", 0.8333, 0.1667, 0.1184], ["N", 0.1667, 0.6667, 0.133], ["N", 0.3333, 1.0, 0.133], ["N", 0.1667, 0.1667, 0.133], ["N", 0.3333, 0.5, 0.133], ["N", 0.5, 0.8333, 0.133], ["N", 0.5, 0.3333, 0.133], ["N", 0.6667, 0.6667, 0.133], ["N", 0.8333, 1.0, 0.133], ["N", 0.6667, 0.1667, 0.133], ["N", 0.8333, 0.5, 0.133], ["N", 0.0, 0.8333, 0.133], ["N", 1.0, 0.3333, 0.133], ["Ga", 0.1667, 0.6667, 0.1776], ["Ga", 0.3333, 1.0, 0.1776], ["Ga", 0.1667, 0.1667, 0.1776], ["Ga", 0.3333, 0.5, 0.1776], ["Ga", 0.5, 0.8333, 0.1776], ["Ga", 0.5, 0.3333, 0.1776], ["Ga", 0.6667, 0.6667, 0.1776], ["Ga", 0.8333, 1.0, 0.1776], ["Ga", 0.6667, 0.1667, 0.1776], ["Ga", 0.8333, 0.5, 0.1776], ["Ga", 0.0, 0.8333, 0.1776], ["Ga", 1.0, 0.3333, 0.1776], ["N", 0.0, 0.5, 0.1921], ["N", 0.1667, 0.8333, 0.1921], ["N", 0.0, 0.0, 0.1921], ["N", 0.1667, 0.3333, 0.1921], ["N", 0.3333, 0.6667, 0.1921], ["N", 0.3333, 0.1667, 0.1921], ["N", 0.5, 0.5, 0.1921], ["N", 0.6667, 0.8333, 0.1921], ["N", 0.5, 0.0, 0.1921], ["N", 0.6667, 0.3333, 0.1921], ["N", 0.8333, 0.6667, 0.1921], ["N", 0.8333, 0.1667, 0.1921], ["Ga", 0.0, 0.5, 0.2367], ["Ga", 0.1667, 0.8333, 0.2367], ["Ga", 0.0, 0.0, 0.2367], ["Ga", 0.1667, 0.3333, 0.2367], ["Ga", 0.3333, 0.6667, 0.2367], ["Ga", 0.3333, 0.1667, 0.2367], ["Ga", 0.5, 0.5, 0.2367], ["Ga", 0.6667, 0.8333, 0.2367], ["Ga", 0.5, 0.0, 0.2367], ["Ga", 0.6667, 0.3333, 0.2367], ["Ga", 0.8333, 0.6667, 0.2367], ["Ga", 0.8333, 0.1667, 0.2367], ["N", 0.1667, 0.6667, 0.2513], ["N", 0.3333, 1.0, 0.2513], ["N", 0.1667, 0.1667, 0.2513], ["N", 0.3333, 0.5, 0.2513], ["N", 0.5, 0.8333, 0.2513], ["N", 0.5, 0.3333, 0.2513], ["N", 0.6667, 0.6667, 0.2513], ["N", 0.8333, 1.0, 0.2513], ["N", 0.6667, 0.1667, 0.2513], ["N", 0.8333, 0.5, 0.2513], ["N", 0.0, 0.8333, 0.2513], ["N", 1.0, 0.3333, 0.2513], ["H", 0.3333, 1.0, 0.2746], ["H", 0.1667, 0.1667, 0.2746], ["H", 0.3333, 0.5, 0.2746], ["H", 0.5, 0.8333, 0.2746], ["H", 0.6667, 0.6667, 0.2746], ["H", 0.6667, 0.1667, 0.2746], ["H", 0.8333, 0.5, 0.2746], ["H", 0.0, 0.8333, 0.2746], ["H", 1.0, 0.3333, 0.2746], ["O", 0.3632, 0.5463, 0.9004], ["O", 0.6937, 0.745, 0.8962], ["O", 0.5493, 0.0601, 0.7424], ["Ti", 0.7003, 0.395, 0.7581], ["Hf", 0.684, 0.6489, 0.8188], ["Ti", 0.9326, 0.2675, 0.865], ["N", 0.765, 0.0203, 0.7379], ["N", 0.9743, 0.1067, 0.8515], ["Ti", 0.1874, 0.1189, 0.7709], ["O", 0.0125, 0.8371, 0.7293], ["N", 0.5111, 0.2963, 0.7558], ["O", 0.5187, 0.3947, 0.899], ["Ti", 0.5017, 0.3547, 0.7067], ["Ti", 0.2203, 0.5875, 0.8467], ["N", 0.7054, 0.8485, 0.8422], ["N", 0.1345, 0.6949, 0.8379], ["O", 0.6132, 0.2737, 0.6832], ["Ti", 0.1987, 0.8771, 0.8135], ["O", 0.5262, 0.5457, 0.8508], ["N", 0.1564, 0.3256, 0.953], ["O", 0.7893, 0.4137, 0.9059], ["O", 0.8557, 0.1862, 0.9571], ["O", 0.2909, 0.8186, 0.784], ["N", 0.8102, 0.8254, 0.7896], ["Ti", 0.4559, 0.3471, 0.8596], ["O", 0.4948, 0.7256, 0.7354], ["O", 0.0032, 0.0246, 0.9609], ["Hf", 0.1961, 0.5128, 0.9291], ["Ti", 0.9898, 0.699, 0.7004], ["Ti", 0.1077, 0.4158, 0.7828], ["O", 0.3254, 0.1795, 0.6824], ["O", 0.9795, 0.0147, 0.6807], ["O", 0.9486, 0.5877, 0.7371], ["Ti", 0.5473, 0.3438, 0.937], ["N", 0.2565, 0.2173, 0.8576], ["O", 0.6963, 0.3342, 0.9596], ["Ti", 0.1531, 0.7758, 0.8814], ["Ti", 0.7958, 0.1725, 0.7702], ["Ti", 0.976, 0.4459, 0.7237], ["N", 0.1021, 0.138, 0.7328], ["O", 0.8755, 0.7337, 0.9589], ["O", 0.9764, 0.4744, 0.7876], ["Ti", 0.1122, 0.0499, 0.8765], ["Ti", 0.5181, 0.18, 0.8138], ["Hf", 0.1495, 0.0223, 0.7026], ["N", 0.3259, 0.0625, 0.7943], ["N", 0.2332, 0.3035, 0.7849], ["N", 0.7125, 0.0056, 0.7958], ["O", 0.3253, 0.9086, 0.8976], ["O", 0.5423, 0.4741, 0.9593], ["N", 0.5245, 0.4909, 0.6803], ["O", 0.6478, 0.8597, 0.9596], ["O", 0.2474, 0.571, 0.8008], ["Ti", 0.6667, 0.1578, 0.7057], ["Ti", 0.3309, 0.6926, 0.7616], ["O", 0.4585, 0.9712, 0.958], ["O", 0.9993, 0.5273, 0.6844], ["Ti", 0.337, 0.0316, 0.9336], ["N", 0.8232, 0.1724, 0.6841], ["N", 0.5745, 0.257, 0.856], ["O", 0.1452, 0.9256, 0.8543], ["O", 0.3857, 0.1906, 0.959], ["Ti", 0.9513, 0.584, 0.8154], ["Ti", 0.7572, 0.9237, 0.8846], ["N", 0.7821, 0.3057, 0.7351], ["Ti", 0.6706, 0.846, 0.7611], ["Ti", 0.002, 0.1719, 0.9384], ["Ti", 0.0035, 0.8705, 0.9375], ["Ti", 0.6778, 0.6551, 0.7], ["O", 0.9452, 0.0023, 0.9056], ["O", 0.0164, 0.7706, 0.9035], ["O", 0.7516, 0.1229, 0.875], ["O", 0.9873, 0.2802, 0.7378], ["O", 0.6857, 0.2482, 0.7917], ["Ti", 0.3743, 0.9801, 0.7567], ["Ti", 0.4618, 0.8059, 0.7007], ["O", 0.1303, 0.3863, 0.8434], ["O", 0.6275, 0.7901, 0.6814], ["O", 0.9897, 0.3096, 0.9063], ["O", 0.3266, 0.8121, 0.7302], ["O", 0.8035, 0.5844, 0.8431], ["Ti", 0.9142, 0.1074, 0.7115], ["N", 0.8394, 0.6843, 0.6797], ["N", 0.0284, 0.7743, 0.7944], ["O", 0.0603, 0.0491, 0.8016], ["O", 0.7469, 0.7554, 0.7366], ["O", 0.2715, 0.0421, 0.7379], ["O", 0.6751, 0.498, 0.7239], ["O", 0.4842, 0.3434, 0.8149], ["O", 0.1566, 0.3388, 0.6847], ["Ti", 0.7581, 0.4184, 0.8659], ["O", 0.3324, 0.6756, 0.6786], ["O", 0.4086, 0.7102, 0.8483], ["N", 0.1813, 0.5103, 0.744], ["O", 0.3765, 0.3992, 0.7316], ["O", 0.5041, 0.1553, 0.9143], ["Ti", 0.4988, 0.8381, 0.9398], ["O", 0.168, 0.8917, 0.9584], ["Ti", 0.8596, 0.3548, 0.9374], ["Ti", 0.8585, 0.9903, 0.8145], ["Ti", 0.4366, 0.3966, 0.7764], ["O", 0.1431, 0.8478, 0.6793], ["O", 0.1981, 0.0558, 0.9127], ["Ti", 0.8933, 0.7397, 0.7641], ["Ti", 0.5543, 0.8797, 0.8229], ["O", 0.4989, 0.7798, 0.7874], ["O", 0.9525, 0.2233, 0.7959], ["O", 0.5453, 0.5777, 0.7849], ["O", 0.5216, 0.9828, 0.6817], ["O", 0.1685, 0.6114, 0.889], ["N", 0.8981, 0.4043, 0.8475], ["Hf", 0.5386, 0.0546, 0.879], ["Ti", 0.1925, 0.3441, 0.7247], ["N", 0.3409, 0.6722, 0.9544], ["Ti", 0.5113, 0.6687, 0.8802], ["Ti", 0.1401, 0.2294, 0.828], ["N", 0.4883, 0.0016, 0.8335], ["N", 0.5648, 0.8804, 0.8968], ["O", 0.7799, 0.5617, 0.7855], ["N", 0.0129, 0.4964, 0.9537]]}, "structure_after_r2scan": {"lattice_angstrom": [[9.567, 5.524, 0.0], [-9.567, 5.524, 0.0], [0.0, 0.0, 43.881]], "sites_fractional": [["Ga", 0.9962, 0.4982, 0.6408], ["Ga", 0.1635, 0.8336, 0.6372], ["Ga", 0.9904, 0.9977, 0.6386], ["Ga", 0.1637, 0.332, 0.6419], ["Ga", 0.3291, 0.6633, 0.6373], ["Ga", 0.3323, 0.1682, 0.6399], ["Ga", 0.498, 0.4977, 0.639], ["Ga", 0.6598, 0.8274, 0.6399], ["Ga", 0.4999, 0.9965, 0.6393], ["Ga", 0.6581, 0.3259, 0.6407], ["Ga", 0.83, 0.6658, 0.6373], ["Ga", 0.8302, 0.1657, 0.6416], ["N", 0.1608, 0.6643, 0.6248], ["N", 0.3337, 0.0006, 0.6256], ["N", 0.1627, 0.1654, 0.6257], ["N", 0.3291, 0.4954, 0.6251], ["N", 0.4965, 0.8304, 0.6238], ["N", 0.497, 0.33, 0.6243], ["N", 0.6633, 0.6651, 0.6236], ["N", 0.825, 0.9975, 0.6252], ["N", 0.6646, 0.1646, 0.625], ["N", 0.8275, 0.4936, 0.6259], ["N", 0.9973, 0.835, 0.6234], ["N", 0.9983, 0.3331, 0.6263], ["Ga", 0.1655, 0.6659, 0.5801], ["Ga", 0.3343, 0.0009, 0.5805], ["Ga", 0.1664, 0.1671, 0.5809], ["Ga", 0.3326, 0.4986, 0.5805], ["Ga", 0.5003, 0.8335, 0.5799], ["Ga", 0.5001, 0.3329, 0.5802], ["Ga", 0.666, 0.6668, 0.5798], ["Ga", 0.8317, 0.9997, 0.5806], ["Ga", 0.6669, 0.1667, 0.5807], ["Ga", 0.8323, 0.4983, 0.5808], ["Ga", 0.9995, 0.834, 0.5796], ["Ga", 0.9999, 0.3332, 0.5812], ["N", 0.0, 0.5, 0.5656], ["N", 0.1667, 0.8333, 0.5656], ["N", 0.0, 0.0, 0.5656], ["N", 0.1667, 0.3333, 0.5656], ["N", 0.3333, 0.6667, 0.5656], ["N", 0.3333, 0.1667, 0.5656], ["N", 0.5, 0.5, 0.5656], ["N", 0.6667, 0.8333, 0.5656], ["N", 0.5, 0.0, 0.5656], ["N", 0.6667, 0.3333, 0.5656], ["N", 0.8333, 0.6667, 0.5656], ["N", 0.8333, 0.1667, 0.5656], ["Ga", 0.0, 0.5, 0.521], ["Ga", 0.1667, 0.8333, 0.521], ["Ga", 0.0, 0.0, 0.521], ["Ga", 0.1667, 0.3333, 0.521], ["Ga", 0.3333, 0.6667, 0.521], ["Ga", 0.3333, 0.1667, 0.521], ["Ga", 0.5, 0.5, 0.521], ["Ga", 0.6667, 0.8333, 0.521], ["Ga", 0.5, 0.0, 0.521], ["Ga", 0.6667, 0.3333, 0.521], ["Ga", 0.8333, 0.6667, 0.521], ["Ga", 0.8333, 0.1667, 0.521], ["N", 0.1667, 0.6667, 0.5064], ["N", 0.3333, 1.0, 0.5064], ["N", 0.1667, 0.1667, 0.5064], ["N", 0.3333, 0.5, 0.5064], ["N", 0.5, 0.8333, 0.5064], ["N", 0.5, 0.3333, 0.5064], ["N", 0.6667, 0.6667, 0.5064], ["N", 0.8333, 1.0, 0.5064], ["N", 0.6667, 0.1667, 0.5064], ["N", 0.8333, 0.5, 0.5064], ["N", 0.0, 0.8333, 0.5064], ["N", 1.0, 0.3333, 0.5064], ["Ga", 0.1667, 0.6667, 0.4618], ["Ga", 0.3333, 1.0, 0.4618], ["Ga", 0.1667, 0.1667, 0.4618], ["Ga", 0.3333, 0.5, 0.4618], ["Ga", 0.5, 0.8333, 0.4618], ["Ga", 0.5, 0.3333, 0.4618], ["Ga", 0.6667, 0.6667, 0.4618], ["Ga", 0.8333, 1.0, 0.4618], ["Ga", 0.6667, 0.1667, 0.4618], ["Ga", 0.8333, 0.5, 0.4618], ["Ga", 0.0, 0.8333, 0.4618], ["Ga", 1.0, 0.3333, 0.4618], ["N", 0.0, 0.5, 0.4473], ["N", 0.1667, 0.8333, 0.4473], ["N", 0.0, 0.0, 0.4473], ["N", 0.1667, 0.3333, 0.4473], ["N", 0.3333, 0.6667, 0.4473], ["N", 0.3333, 0.1667, 0.4473], ["N", 0.5, 0.5, 0.4473], ["N", 0.6667, 0.8333, 0.4473], ["N", 0.5, 0.0, 0.4473], ["N", 0.6667, 0.3333, 0.4473], ["N", 0.8333, 0.6667, 0.4473], ["N", 0.8333, 0.1667, 0.4473], ["Ga", 0.0, 0.5, 0.4027], ["Ga", 0.1667, 0.8333, 0.4027], ["Ga", 0.0, 0.0, 0.4027], ["Ga", 0.1667, 0.3333, 0.4027], ["Ga", 0.3333, 0.6667, 0.4027], ["Ga", 0.3333, 0.1667, 0.4027], ["Ga", 0.5, 0.5, 0.4027], ["Ga", 0.6667, 0.8333, 0.4027], ["Ga", 0.5, 0.0, 0.4027], ["Ga", 0.6667, 0.3333, 0.4027], ["Ga", 0.8333, 0.6667, 0.4027], ["Ga", 0.8333, 0.1667, 0.4027], ["N", 0.1667, 0.6667, 0.3881], ["N", 0.3333, 1.0, 0.3881], ["N", 0.1667, 0.1667, 0.3881], ["N", 0.3333, 0.5, 0.3881], ["N", 0.5, 0.8333, 0.3881], ["N", 0.5, 0.3333, 0.3881], ["N", 0.6667, 0.6667, 0.3881], ["N", 0.8333, 1.0, 0.3881], ["N", 0.6667, 0.1667, 0.3881], ["N", 0.8333, 0.5, 0.3881], ["N", 0.0, 0.8333, 0.3881], ["N", 1.0, 0.3333, 0.3881], ["H", 0.3333, 1.0, 0.3648], ["H", 0.1667, 0.1667, 0.3648], ["H", 0.3333, 0.5, 0.3648], ["H", 0.5, 0.8333, 0.3648], ["H", 0.6667, 0.6667, 0.3648], ["H", 0.6667, 0.1667, 0.3648], ["H", 0.8333, 0.5, 0.3648], ["H", 0.0, 0.8333, 0.3648], ["H", 1.0, 0.3333, 0.3648], ["Ga", 0.0055, 0.5035, 0.9974], ["Ga", 0.1695, 0.8395, 0.9998], ["Ga", 0.0046, 0.0042, 0.0029], ["Ga", 0.171, 0.335, 0.9976], ["Ga", 0.3355, 0.6673, 0.9981], ["Ga", 0.3419, 0.1723, 0.0008], ["Ga", 0.508, 0.4994, 0.9986], ["Ga", 0.6672, 0.8357, 0.0006], ["Ga", 0.4982, 0.9976, 0.0004], ["Ga", 0.6731, 0.3354, 0.0021], ["Ga", 0.8389, 0.674, 0.9994], ["Ga", 0.8376, 0.1688, 0.0009], ["N", 0.1693, 0.671, 0.0132], ["N", 0.3359, 0.0032, 0.0151], ["N", 0.1745, 0.172, 0.0145], ["N", 0.3392, 0.5004, 0.0129], ["N", 0.4991, 0.8329, 0.0153], ["N", 0.507, 0.3355, 0.0159], ["N", 0.6702, 0.6695, 0.0137], ["N", 0.8351, 0.0018, 0.0151], ["N", 0.6681, 0.1638, 0.0144], ["N", 0.84, 0.5066, 0.0137], ["N", 0.0042, 0.8374, 0.0158], ["N", 0.0049, 0.3368, 0.0144], ["Ga", 0.167, 0.6671, 0.0582], ["Ga", 0.3335, 0.0003, 0.0593], ["Ga", 0.1685, 0.1686, 0.0591], ["Ga", 0.3341, 0.4999, 0.058], ["Ga", 0.4992, 0.8328, 0.0592], ["Ga", 0.5006, 0.3339, 0.0597], ["Ga", 0.6669, 0.6667, 0.0586], ["Ga", 0.8329, 0.0001, 0.0595], ["Ga", 0.6665, 0.1656, 0.0592], ["Ga", 0.8353, 0.5018, 0.0586], ["Ga", 0.0007, 0.8334, 0.0596], ["Ga", 0.0014, 0.3345, 0.0586], ["N", 0.0, 0.5, 0.0738], ["N", 0.1667, 0.8333, 0.0738], ["N", 0.0, 0.0, 0.0738], ["N", 0.1667, 0.3333, 0.0738], ["N", 0.3333, 0.6667, 0.0738], ["N", 0.3333, 0.1667, 0.0738], ["N", 0.5, 0.5, 0.0738], ["N", 0.6667, 0.8333, 0.0738], ["N", 0.5, 0.0, 0.0738], ["N", 0.6667, 0.3333, 0.0738], ["N", 0.8333, 0.6667, 0.0738], ["N", 0.8333, 0.1667, 0.0738], ["Ga", 0.0, 0.5, 0.1184], ["Ga", 0.1667, 0.8333, 0.1184], ["Ga", 0.0, 0.0, 0.1184], ["Ga", 0.1667, 0.3333, 0.1184], ["Ga", 0.3333, 0.6667, 0.1184], ["Ga", 0.3333, 0.1667, 0.1184], ["Ga", 0.5, 0.5, 0.1184], ["Ga", 0.6667, 0.8333, 0.1184], ["Ga", 0.5, 0.0, 0.1184], ["Ga", 0.6667, 0.3333, 0.1184], ["Ga", 0.8333, 0.6667, 0.1184], ["Ga", 0.8333, 0.1667, 0.1184], ["N", 0.1667, 0.6667, 0.133], ["N", 0.3333, 1.0, 0.133], ["N", 0.1667, 0.1667, 0.133], ["N", 0.3333, 0.5, 0.133], ["N", 0.5, 0.8333, 0.133], ["N", 0.5, 0.3333, 0.133], ["N", 0.6667, 0.6667, 0.133], ["N", 0.8333, 1.0, 0.133], ["N", 0.6667, 0.1667, 0.133], ["N", 0.8333, 0.5, 0.133], ["N", 0.0, 0.8333, 0.133], ["N", 1.0, 0.3333, 0.133], ["Ga", 0.1667, 0.6667, 0.1776], ["Ga", 0.3333, 1.0, 0.1776], ["Ga", 0.1667, 0.1667, 0.1776], ["Ga", 0.3333, 0.5, 0.1776], ["Ga", 0.5, 0.8333, 0.1776], ["Ga", 0.5, 0.3333, 0.1776], ["Ga", 0.6667, 0.6667, 0.1776], ["Ga", 0.8333, 1.0, 0.1776], ["Ga", 0.6667, 0.1667, 0.1776], ["Ga", 0.8333, 0.5, 0.1776], ["Ga", 0.0, 0.8333, 0.1776], ["Ga", 1.0, 0.3333, 0.1776], ["N", 0.0, 0.5, 0.1921], ["N", 0.1667, 0.8333, 0.1921], ["N", 0.0, 0.0, 0.1921], ["N", 0.1667, 0.3333, 0.1921], ["N", 0.3333, 0.6667, 0.1921], ["N", 0.3333, 0.1667, 0.1921], ["N", 0.5, 0.5, 0.1921], ["N", 0.6667, 0.8333, 0.1921], ["N", 0.5, 0.0, 0.1921], ["N", 0.6667, 0.3333, 0.1921], ["N", 0.8333, 0.6667, 0.1921], ["N", 0.8333, 0.1667, 0.1921], ["Ga", 0.0, 0.5, 0.2367], ["Ga", 0.1667, 0.8333, 0.2367], ["Ga", 0.0, 0.0, 0.2367], ["Ga", 0.1667, 0.3333, 0.2367], ["Ga", 0.3333, 0.6667, 0.2367], ["Ga", 0.3333, 0.1667, 0.2367], ["Ga", 0.5, 0.5, 0.2367], ["Ga", 0.6667, 0.8333, 0.2367], ["Ga", 0.5, 0.0, 0.2367], ["Ga", 0.6667, 0.3333, 0.2367], ["Ga", 0.8333, 0.6667, 0.2367], ["Ga", 0.8333, 0.1667, 0.2367], ["N", 0.1667, 0.6667, 0.2513], ["N", 0.3333, 1.0, 0.2513], ["N", 0.1667, 0.1667, 0.2513], ["N", 0.3333, 0.5, 0.2513], ["N", 0.5, 0.8333, 0.2513], ["N", 0.5, 0.3333, 0.2513], ["N", 0.6667, 0.6667, 0.2513], ["N", 0.8333, 1.0, 0.2513], ["N", 0.6667, 0.1667, 0.2513], ["N", 0.8333, 0.5, 0.2513], ["N", 0.0, 0.8333, 0.2513], ["N", 1.0, 0.3333, 0.2513], ["H", 0.3333, 1.0, 0.2746], ["H", 0.1667, 0.1667, 0.2746], ["H", 0.3333, 0.5, 0.2746], ["H", 0.5, 0.8333, 0.2746], ["H", 0.6667, 0.6667, 0.2746], ["H", 0.6667, 0.1667, 0.2746], ["H", 0.8333, 0.5, 0.2746], ["H", 0.0, 0.8333, 0.2746], ["H", 1.0, 0.3333, 0.2746], ["O", 0.3649, 0.5407, 0.9016], ["O", 0.6927, 0.7348, 0.8969], ["O", 0.5504, 0.0514, 0.7411], ["Ti", 0.697, 0.3849, 0.7579], ["Hf", 0.6793, 0.6335, 0.8187], ["Ti", 0.932, 0.2566, 0.8657], ["N", 0.773, 0.0139, 0.7397], ["N", 0.9727, 0.093, 0.8517], ["Ti", 0.1891, 0.1118, 0.7715], ["O", 0.0107, 0.8305, 0.7295], ["N", 0.5076, 0.2862, 0.7543], ["O", 0.5052, 0.3793, 0.8988], ["Ti", 0.5016, 0.3506, 0.7068], ["Ti", 0.219, 0.577, 0.8457], ["N", 0.7032, 0.8358, 0.8426], ["N", 0.1326, 0.6853, 0.8376], ["O", 0.615, 0.2734, 0.6828], ["Ti", 0.1978, 0.8678, 0.8132], ["O", 0.5255, 0.5365, 0.8514], ["N", 0.1556, 0.3212, 0.9538], ["O", 0.7736, 0.4067, 0.9072], ["O", 0.8569, 0.1814, 0.9575], ["O", 0.2926, 0.812, 0.7841], ["N", 0.8058, 0.812, 0.79], ["Ti", 0.4528, 0.3375, 0.8591], ["O", 0.496, 0.7209, 0.7352], ["O", 0.0034, 0.0215, 0.9609], ["Hf", 0.1955, 0.5069, 0.9288], ["Ti", 0.9891, 0.6939, 0.7002], ["Ti", 0.1033, 0.407, 0.7818], ["O", 0.3264, 0.1744, 0.6826], ["O", 0.981, 0.0102, 0.6811], ["O", 0.949, 0.5817, 0.7369], ["Ti", 0.5547, 0.3398, 0.936], ["N", 0.2543, 0.2066, 0.8563], ["O", 0.6982, 0.3237, 0.9604], ["Ti", 0.1552, 0.7682, 0.8814], ["Ti", 0.7995, 0.1644, 0.771], ["Ti", 0.9751, 0.4403, 0.7232], ["N", 0.1061, 0.1359, 0.7326], ["O", 0.8772, 0.7307, 0.9588], ["O", 0.9736, 0.4648, 0.7879], ["Ti", 0.1136, 0.0409, 0.876], ["Ti", 0.5196, 0.1696, 0.8143], ["Hf", 0.1514, 0.0174, 0.7029], ["N", 0.3273, 0.0556, 0.7951], ["N", 0.2351, 0.2944, 0.7859], ["N", 0.7143, 0.997, 0.7966], ["O", 0.3278, 0.9011, 0.8982], ["O", 0.5477, 0.4674, 0.9592], ["N", 0.5215, 0.4894, 0.6809], ["O", 0.642, 0.8487, 0.9597], ["O", 0.2453, 0.56, 0.8006], ["Ti", 0.6654, 0.1559, 0.7049], ["Ti", 0.3318, 0.6859, 0.7612], ["O", 0.457, 0.9627, 0.9583], ["O", 0.9976, 0.5232, 0.6839], ["Ti", 0.3376, 0.0275, 0.9336], ["N", 0.8234, 0.1678, 0.6848], ["N", 0.5721, 0.2466, 0.8563], ["O", 0.15, 0.9181, 0.8542], ["O", 0.3907, 0.1865, 0.9591], ["Ti", 0.9499, 0.5781, 0.815], ["Ti", 0.7564, 0.9125, 0.8848], ["N", 0.7817, 0.2997, 0.7351], ["Ti", 0.6706, 0.837, 0.7618], ["Ti", 0.0043, 0.1687, 0.9385], ["Ti", 0.0033, 0.8668, 0.9368], ["Ti", 0.6756, 0.6504, 0.7002], ["O", 0.9448, 0.9883, 0.9059], ["O", 0.0195, 0.7651, 0.9035], ["O", 0.7524, 0.1105, 0.8775], ["O", 0.9877, 0.2756, 0.7394], ["O", 0.6839, 0.2374, 0.7913], ["Ti", 0.3766, 0.973, 0.7565], ["Ti", 0.4636, 0.8034, 0.7008], ["O", 0.129, 0.3754, 0.8449], ["O", 0.6299, 0.7905, 0.6817], ["O", 0.9907, 0.3028, 0.9067], ["O", 0.3273, 0.806, 0.7302], ["O", 0.8031, 0.5729, 0.8429], ["Ti", 0.9173, 0.1022, 0.7123], ["N", 0.8381, 0.6805, 0.68], ["N", 0.0261, 0.7634, 0.7946], ["O", 0.0575, 0.0386, 0.8007], ["O", 0.745, 0.7465, 0.7371], ["O", 0.2678, 0.0297, 0.7384], ["O", 0.6739, 0.4931, 0.724], ["O", 0.4947, 0.341, 0.8141], ["O", 0.1532, 0.3338, 0.6844], ["Ti", 0.755, 0.4082, 0.8662], ["O", 0.3337, 0.6724, 0.6789], ["O", 0.4067, 0.6996, 0.8485], ["N", 0.1805, 0.5055, 0.7433], ["O", 0.3762, 0.3964, 0.7321], ["O", 0.507, 0.1486, 0.9148], ["Ti", 0.4943, 0.8285, 0.9398], ["O", 0.169, 0.8897, 0.9584], ["Ti", 0.857, 0.3481, 0.9373], ["Ti", 0.8562, 0.9759, 0.815], ["Ti", 0.4361, 0.3891, 0.7759], ["O", 0.1421, 0.8422, 0.6793], ["O", 0.2002, 0.0519, 0.9126], ["Ti", 0.8914, 0.7301, 0.7636], ["Ti", 0.5531, 0.8689, 0.8234], ["O", 0.4988, 0.7732, 0.7875], ["O", 0.9557, 0.2174, 0.7966], ["O", 0.5423, 0.5704, 0.7848], ["O", 0.5206, 0.9804, 0.6815], ["O", 0.1668, 0.6031, 0.8889], ["N", 0.8936, 0.3886, 0.849], ["Hf", 0.5396, 0.0455, 0.8796], ["Ti", 0.1937, 0.3398, 0.7241], ["N", 0.3353, 0.6647, 0.9549], ["Ti", 0.5107, 0.6605, 0.8806], ["Ti", 0.1343, 0.2196, 0.8275], ["N", 0.4903, 0.9927, 0.8343], ["N", 0.5627, 0.8683, 0.8968], ["O", 0.7799, 0.5525, 0.7853], ["N", 0.0092, 0.4885, 0.9538]]}, "definitions": "The barrier for holes is the channel's valence edge less the insulator's, and that for electrons is the insulator's conduction edge less the channel's. By our own rule, the glass's valence edge passes over one filled level for every 20 anions, which in oxides usually puts it 0.2 to 0.7 eV under the highest, and with nitrogen can put it further. Its conduction edge passes over up to as many empty levels that are spread over fewer than ten atoms.", "run_times": ["r²SCAN and HSE06 on the channel's crystal (4 atoms): 11 s on 16 vCPUs (Intel Xeon).", "melt, quench and vibrations of the glass with PET-MAD, 6 runs (107 atoms): 2,542 to 2,657 s each on 4 vCPUs (AMD EPYC).", "r²SCAN relaxation of the glass in the DFT code, 5 runs (107 atoms): 123 to 407 s each on 16 vCPUs (AMD EPYC).", "levels of the glass in the DFT code, once with HSE06 and twice with dielectric-dependent PBE0, 5 runs (107 atoms): 309 to 614 s each on 16 vCPUs (AMD EPYC).", "r²SCAN relaxation of the glass in the DFT code, with no result: 246 s on 16 vCPUs (AMD EPYC).", "melt and quench of the insulator on the channel with PET-MAD, 10 runs (288 atoms): 973 to 1,714 s each on 16 vCPUs (AMD EPYC, Intel Xeon).", "r²SCAN relaxation of the stack in the DFT code, 10 runs (378 atoms): 378 to 1,213 s each on 16 vCPUs (AMD EPYC, Intel Xeon)."]}